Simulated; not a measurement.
{"formula": "C3H4KN3OS3", "space_group": "P-1", "property": "effective masses", "method": {"name": "r²SCAN+rVV10 without spin–orbit coupling or phonons, as the bare bands' conductivity masses, averaged over each edge's carriers at 300 K", "program": "The DFT code and BoltzTraP2 26.3.1", "known_error": "We have no test on bands as narrow as its holes', whose masses depend strongly on the functional, and whose real carriers often hop as small polarons, while in our tests the electrons' masses of 12 semiconductors were 8% off HSE06's."}, "notes": ["A carrier's mass is the harmonic mean over directions.", "The distance to the next band is the least at one k-point, among the states within 0.1 eV of the edge.", "A density-of-states mass gives the effective density of states at 300 K, and can lie under the conductivity mass where a band isn't parabolic.", "Values are capped at 50 mₑ. A heavier mass is only rough, and the interpolation's noise can make it far too light.", "Coordinates of k are in the reciprocal axes of the conventional cell.", "The remaining notes are on the crystal's structure and ground state.", "The gap in r²SCAN+rVV10 is typically 20 to 30% too narrow, by our tests."], "values": {"electron_mass_mₑ": 2.1, "electron_masses_by_direction_mₑ": {"at 2° from [10−1]": 0.8, "at 23° from a": 6.2, "at 2° from the normal to the ac plane": "over 50"}, "electron_density_of_states_mass_mₑ": 4.0, "effective_density_of_conduction_states_at_300_K_per_cm3": 2e+20, "conduction_bottom_at": "zone-boundary point k = (0.5, 0.5, 0.5)", "distance_to_the_next_conduction_band_eV": 0.17, "hole_mass_mₑ": 6.2, "hole_masses_by_direction_mₑ": {"at 2° from the normal to the bc plane": 3.5, "at 2° from c": 5.2, "normal to the ac plane": "over 50"}, "hole_density_of_states_mass_mₑ": 4.9, "effective_density_of_valence_states_at_300_K_per_cm3": 2.7e+20, "valence_top_at": "zone-boundary point k = (0.5, 0.5, 0.5)", "distance_to_the_next_valence_band_eV": 0.04}, "structure": {"cell": {"a": 7.143, "b": 10.264, "c": 11.563, "alpha": 75.94, "beta": 81.53, "gamma": 88.87}, "sites": [["K", "2i", 0.2247, 0.3727, 0.4035], ["K", "2i", 0.2298, 0.5652, 0.0482], ["C", "2i", 0.0781, 0.2353, 0.0998], ["C", "2i", 0.1903, 0.0272, 0.0592], ["C", "2i", 0.2253, 0.027, 0.5206], ["C", "2i", 0.2599, 0.2396, 0.9164], ["C", "2i", 0.3266, 0.8146, 0.4825], ["C", "2i", 0.4056, 0.0252, 0.3381], ["O", "2i", 0.0563, 0.5906, 0.2891], ["O", "2i", 0.4793, 0.4132, 0.1694], ["N", "2i", 0.087, 0.098, 0.1301], ["N", "2i", 0.1626, 0.3059, 0.992], ["N", "2i", 0.2402, 0.8895, 0.5554], ["N", "2i", 0.2742, 0.1025, 0.9516], ["N", "2i", 0.3113, 0.0943, 0.412], ["N", "2i", 0.407, 0.8866, 0.3729], ["H", "2i", 0.0196, 0.0445, 0.2131], ["H", "2i", 0.0872, 0.682, 0.2891], ["H", "2i", 0.0748, 0.4044, 0.7261], ["H", "2i", 0.1759, 0.8385, 0.6397], ["H", "2i", 0.3503, 0.0519, 0.8934], ["H", "2i", 0.4301, 0.5397, 0.7996], ["H", "2i", 0.4802, 0.8342, 0.3156], ["H", "2i", 0.4943, 0.6832, 0.8074], ["S", "2i", 0.0433, 0.6865, 0.8004], ["S", "2i", 0.1036, 0.106, 0.6191], ["S", "2i", 0.2136, 0.8617, 0.1024], ["S", "2i", 0.3339, 0.6468, 0.5255], ["S", "2i", 0.3683, 0.3192, 0.7779], ["S", "2i", 0.4712, 0.8995, 0.7967]], "relaxed_in": "r²SCAN+rVV10", "starting_structure": "a measured one from the Crystallography Open Database"}, "ground_state": {"method": "r²SCAN+rVV10", "program": "dft", "energy_above_hull_meV_per_atom": 79, "magnetic_order": "none"}, "notes_on_the_results": {"notes": ["Electrons, whose edge lies at the zone-boundary point k = (0.5, 0.5, 0.5): 0.80 mₑ at 2° from [10−1], 6.19 at 23° from a and 95 at 2° from the normal to the ac plane, with a harmonic mean of 2.12. Their density-of-states mass, with all bands and valleys, is 3.97 mₑ. At the edge's own wavevector, the next band lies 0.25 eV higher. Among the states within 0.1 eV of the edge, that vertical distance falls to about 0.17 eV.", "Holes, whose edge lies at the zone-boundary point k = (0.5, 0.5, 0.5): 3.55 mₑ at 2° from the normal to the bc plane, 5.20 at 2° from c and 92 normal to the ac plane, with a harmonic mean of 6.19. Their density-of-states mass, with all bands and valleys, is 4.85 mₑ. At the edge's own wavevector, the next band lies 0.13 eV lower. Among the states within 0.1 eV of the edge, that vertical distance falls to about 0.04 eV."]}, "run_times": {"this_property": ["r²SCAN+rVV10 single point with band energies, 5 runs (60 atoms, 12 k-points): from 21 s (bands at 37 k-points) to 2.6 min (bands at 320 k-points) on 16 vCPUs, summing to 6.7 min.", "BoltzTraP2, band interpolation and Boltzmann transport (60 atoms, 12 bands, 547 irreducible k-points): 6 s on 4 vCPUs (AMD EPYC).", "Together these used 1.8 vCPU-hours."]}}